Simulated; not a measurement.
{"formula": "Li2Co3F8", "space_group": "C2/m", "property": "magnetic ground state among collinear orders", "method": {"name": "r²SCAN+U (U = 2.3 eV on Co)", "program": "dft", "known_error": "On oxides and halides with a U in our tests, it told rightly whether a magnet has a net moment or is an antiferromagnet in 158 of 184, missed measured ordered moments by 0.3 μB on average, and gave an order to 10 of 11 that really have none. Its competing phases and elements may have used any of our builds. Put on one zero, their energies agreed within 0.13 meV per atom in nine of ten, but about one magnetic run in fifty ended in another state."}, "notes": ["The moments are spins alone, and a site's is that within a sphere whose radius is about 0.4 of its atom's shortest bond.", "A label such as Co1 counts that element's sites, in the structure's order.", "In our tests on five chlorides and bromides, the gap in r²SCAN with a U was up to 1.5 eV too narrow. We have tested no fluoride, whose gap may be several eV too narrow."], "caution": "Some of these results are doubtful; see the notes after them.", "values": {"magnetic_order": "ferromagnetic", "kind_of_order_is_decided_in_this_method": false, "net_moment_μB_per_formula_unit": 9.0, "magnetisation_T": 0.7, "site_moments_μB": {"Co1": 2.63, "Co2": 2.63, "F1": 0.09, "F2": 0.06, "F3": 0.06}, "list_of_orders": [{"order": "spins opposed in none of the Co2–Co2 pairs at 2.91 Å, none of the Co1–Co2 pairs at 3.06 Å, all of the Co2–Co2 pairs at 4.78 Å and all of the Co1–Co2 pairs at 5.31 Å", "energy_meV_per_magnetic_atom": -0.2}, {"order": "parallel spins", "energy_meV_per_magnetic_atom": 0}, {"order": "spins opposed in all of the Co2–Co2 pairs at 2.91 Å, none of the Co1–Co2 pairs at 3.06 Å, half of the Co2–Co2 pairs at 4.78 Å and half of the Co1–Co2 pairs at 5.31 Å", "energy_meV_per_magnetic_atom": 2.4}]}, "structure": {"cell": {"a": 9.558, "b": 5.981, "c": 5.296, "beta": 98.62}, "sites": [["Li", "4i", 0.3025, 0, 0.9373], ["Co", "2a", 0, 0, 0], ["Co", "4h", 0, 0.2563, 0.5], ["F", "4i", 0.1072, 0, 0.3588], ["F", "4i", 0.393, 0, 0.6482], ["F", "8j", 0.1235, 0.2334, 0.8582]], "relaxed_in": "r²SCAN+U (U = 2.3 eV on Co)", "starting_structure": "a calculated one from the Alexandria database"}, "ground_state": {"method": "r²SCAN+U", "program": "dft", "energy_above_hull_meV_per_atom": 60}, "notes_on_the_results": {"notes": ["By their coarse meshes of k-points, the list's energies can be several meV off.", "The magnetic order is undecided, since the lowest states are too close to rank with confidence. One of them has opposed spins and no net moment, and the values are for another.", "No state is clearly lower than this one, of those found from 14 collinear starts. The list's distances and energies, per Co, are from rougher runs with fewer k-points, on the structure relaxed from parallel spins. With the full k-points, and relaxed only where that promised a gain, the best other state lies 0.2 meV per Co lower. That is so slight that parallel spins are shown by convention. In the rougher runs, an opposed order at +2.4 meV per Co has a gap in r²SCAN+U that is 0.11 eV wider than parallel spins'. The list leaves out further states, from +2.7 up.", "The electrons with a U may settle in several states, and this is the lowest that a search found in this cell."]}}